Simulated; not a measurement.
{"formula": "CuF3", "space_group": "Im-3", "property": "lattice thermal conductivity", "of": {"temperature_K": 300}, "method": {"name": "the phonons' Boltzmann equation with three-phonon, four-phonon and isotope scattering but none by spins, and wave-like tunnelling between branches, on forces from r²SCAN", "program": "The DFT code, phono3py 4.13 and FourPhonon 1.3, with our own scripts for the force constants and the isotopes' scattering", "known_error": "In our test of r²SCAN near 300 K on 44 crystals that are bonded in three dimensions, it lay typically 13% above single crystals' measured values and 50% above polycrystals', and one in ten was off by a factor of 2. None of those was a metal or a magnet, or held hydrogen. Our tests used an earlier version of our scripts."}, "notes": ["The conductivity is a mean over directions, for the perfect lattice as it is at 0 K, whether or not that survives to this temperature.", "The force constants were fitted to the forces in 28 randomly displaced supercells, with Born charges found by perturbation theory with PBEsol+U, on the crystal as relaxed in that, with a U of 7 eV on Cu.", "The forces are those of the antiferromagnetic state that was calculated, at 0 K. Heat that the spins carry is left out, and so is their scattering of phonons. That scattering would lower the lattice's part, above all where the spins are disordered. In our test at 300 K, MnF₂, MnO and MnTe, and NiO and Fe₂O₃ with a U, came out at 0.7 to 1.4 times their measured conductivities, but Cr₂O₃ at 3.4 times.", "The strongest bonds set the cubic forces' share, which says little of a loosely held atom.", "The carriers' medians are weighted by the heat that each mode carries, and that of the free path needn't be the product of the other two. These medians follow whichever modes still carry the heat, so more scattering can raise them.", "Branches are counted from the lowest at each wavevector.", "The phonons' mesh has 343 wavevectors, and a listed mode's share of the heat is that of all its equivalent wavevectors together. The modes nearest Γ also stand for the longer waves that the mesh misses, so their shares, and those of the lowest frequencies, depend on the mesh.", "Tunnelling between branches is in the conductivity, and is left out of the shares of the heat and of the medians.", "The heat capacity and the diffusivity too are the vibrations' alone.", "Wavevectors q are in the reciprocal axes of the conventional cell.", "The remaining notes are on the crystal's structure and ground state.", "r²SCAN can choose the wrong magnetic order, or give one to a crystal that really has none."], "caution": "The crystal's structure or ground state is in some doubt; see the notes after the results.", "structure": {"cell": {"a": 7.2}, "sites": [["Cu", "8c", 0.25, 0.25, 0.25], ["F", "24g", 0, 0.1943, 0.297]], "relaxed_in": "r²SCAN", "starting_structure": "a calculated one from the Open Quantum Materials Database"}, "values": {"conductivity_W_per_m_K": 8.0, "isotopically_pure_conductivity_W_per_m_K": 8.0, "conductivity_in_100_nm_grains_W_per_m_K": 6.3, "frequency_below_which_heat_is_carried_in_100_nm_grains_cm-1": {"50%": 97, "90%": 329}, "percent_of_heat_by_the_lowest_three_branches_in_100_nm_grains": 54, "lattice_thermal_diffusivity_mm2_per_s": 2.8, "isochoric_heat_capacity_MJ_per_m3_K": 2.91, "heat_carriers": {"median_free_path_nm": 17, "median_speed_km_per_s": 2.6, "median_lifetime_ps": 6.9, "percent_of_heat_capacity_that_carries_half_the_heat": 2.5}, "frequency_below_which_heat_is_carried_cm-1": {"50%": 83, "90%": 291}, "percent_of_heat_by_frequency_cm-1": {"0 to 50": 25, "50 to 100": 36, "100 to 150": 14, "150 to 200": 9, "200 to 250": 4, "250 to 300": 4, "300 to 350": 3, "350 to 400": 3, "over 400": 3}, "percent_of_heat_by_branch": {"1": 31, "2": 19, "3": 13, "4": 3, "5": 2, "6": 3, "7 to 48": 30}, "modes_that_carry_the_most_heat": [{"branch": 1, "at": "q = (1/7, 1/7, 0)", "equivalent_wavevectors": 12, "frequency_cm-1": 24, "speed_km_per_s": 2.6, "lifetime_ps": 78, "percent_of_heat": 9.6}, {"branch": 3, "at": "q = (1/7, 1/7, 0)", "equivalent_wavevectors": 12, "frequency_cm-1": 48, "speed_km_per_s": 5.0, "lifetime_ps": 13, "percent_of_heat": 6.3}, {"branch": 2, "at": "q = (2/7, 1/7, 1/7)", "equivalent_wavevectors": 24, "frequency_cm-1": 57, "speed_km_per_s": 4.0, "lifetime_ps": 8.5, "percent_of_heat": 3.7}, {"branch": 1, "at": "q = (2/7, 1/7, 1/7)", "equivalent_wavevectors": 24, "frequency_cm-1": 53, "speed_km_per_s": 3.6, "lifetime_ps": 9.3, "percent_of_heat": 3.2}, {"branch": 2, "at": "q = (1/7, 1/7, 0)", "equivalent_wavevectors": 12, "frequency_cm-1": 42, "speed_km_per_s": 4.2, "lifetime_ps": 8.3, "percent_of_heat": 2.8}, {"branch": 1, "at": "q = (3/7, 1/7, 2/7)", "equivalent_wavevectors": 24, "frequency_cm-1": 72, "speed_km_per_s": 3.5, "lifetime_ps": 7.9, "percent_of_heat": 2.3}, {"branch": 1, "at": "q = (2/7, 2/7, 0)", "equivalent_wavevectors": 12, "frequency_cm-1": 48, "speed_km_per_s": 2.6, "lifetime_ps": 26, "percent_of_heat": 2.2}, {"branch": 1, "at": "q = (3/7, 2/7, 1/7)", "equivalent_wavevectors": 24, "frequency_cm-1": 72, "speed_km_per_s": 3.5, "lifetime_ps": 7.7, "percent_of_heat": 2.2}], "heat_capacity_weighted_anharmonic_linewidth_percent_of_frequency": 1.7, "cubic_forces_at_classical_thermal_displacements_percent_of_harmonic": 19, "four_phonon_percent_of_heat_carrying_phonons_scattering": 8, "tunnelling_percent_of_conductivity": 7}, "ground_state": {"method": "r²SCAN", "program": "dft", "energy_above_hull_meV_per_atom": 12, "magnetic_order": "antiferromagnetic"}, "notes_on_the_results": {"notes": ["The isotopes' scattering is by Tamura's formula, with each atom's density of modes from our own sum over 20,833 wavevectors, in place of phono3py's widths. The Boltzmann equation's time includes two further solutions that were made as checks.", "The conductivity may not be converged, since the mesh of phonons has only 343 wavevectors.", "The conductivity would be 9% higher without four-phonon scattering, and 1% lower in the relaxation-time approximation.", "Our own correction for the longest sound waves, which phono3py's mesh samples poorly, gives 10% of the conductivity.", "The grains' walls are taken to scatter every phonon. The conductivity in grains includes 0.58 W/(m K) of tunnelling, which was calculated again with the walls' scattering added to the modes' widths.", "Tunnelling isn't calculated again for the mean values without four-phonon scattering and with one isotope of each element, but is held at 0.58 W/(m K).", "By the fitted force constants, the lowest optical mode at Γ is 110 cm⁻¹, with 100% of its kinetic energy on F; and the lowest mode of the waves that double the cell, at N, is 83 cm⁻¹, moving the atoms mostly across the wavevector, with 52% of its kinetic energy on Cu and 48% on F. A mode can be low because its atoms are heavy, so these shares needn't show which atom is held most loosely.", "A separate calculation of its harmonic spectrum, by frozen waves, found no imaginary mode at its own wavevectors.", "The remaining notes are on the crystal's structure and ground state.", "The crystal lies 12 meV per atom above another structure of this formula, one from our own calculations in space group R-3c.", "Without a U, the gap in r²SCAN of a compound with moments on an open d shell can be several times too narrow."]}, "run_times": {"this_property": ["Drawing of randomly displaced supercells: 2 s on 4 vCPUs (Intel Xeon).", "r²SCAN single point, 32 runs (spin-polarised): from 32 s (96 atoms, 2×2×2 k-mesh) to 3.2 min (160 atoms, 12 k-points) on 16 vCPUs (AMD EPYC), summing to 41 min.", "PBEsol+U single point (32 atoms, 32 k-points, spin-polarised): 11 s on 4 vCPUs (AMD EPYC).", "PBEsol+U single point (32 atoms, 5×5×5 k-mesh, spin-polarised): 8 s on 16 vCPUs (AMD EPYC).", "PBEsol+U relaxation (32 atoms, 32 k-points, spin-polarised, 4 steps): 9 s on 16 vCPUs (AMD EPYC).", "PBEsol+U single point with band energies, 2 runs (32 atoms, 5×5×5 k-mesh, spin-polarised): 12 s (bands at 16 k-points) and 12 s (bands at 10 k-points) on 16 vCPUs (AMD EPYC).", "PBEsol+U DFPT permittivity and Born charges with their ground state (32 atoms, 54 k-points, further k-points of its own for the field's response, spin-polarised): 67 s on 16 vCPUs (AMD EPYC).", "phono3py and FourPhonon, phonon Boltzmann transport with three-phonon scattering and randomly sampled four-phonon processes, after a fit of force constants to given forces (16 atoms, 343 three-phonon q-points): 2.7 min on 16 vCPUs (Intel Xeon).", "Together these used 12 vCPU-hours."]}}